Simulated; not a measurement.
{"formula": "Y5Pd4Zn", "space_group": "P4/mmm", "property": "electric field gradients and quadrupole couplings", "method": {"name": "r²SCAN", "program": "our DFT code", "known_error": "In our tests on 74 crystals, 83 quadrupole couplings of various elements lay typically 10% from the measured ones, and within 25% four times in five, though small ones can be far off."}, "notes": ["The gradients are for atoms at rest. Vzz is the tensor's principal value of largest size. A coupling is the size of eQVzz/h, for the isotope's tabulated quadrupole moment Q (Stone, IAEA, INDC(NDS)-0833, 2021). A site's number counts its element's sites in the structure's order."], "caution": "Some of these results are doubtful; see the notes after them.", "values": {"sites": {"Y1": {"Vzz_1e21_V_per_m2": null}, "Y2": {"Vzz_1e21_V_per_m2": null}, "Y3": {"Vzz_1e21_V_per_m2": -0.25, "asymmetry": 0.0}, "Pd1": {"Vzz_1e21_V_per_m2": null}, "Pd2": {"Vzz_1e21_V_per_m2": -1.34, "asymmetry": 0.0, "isotope": "105Pd", "quadrupole_coupling_size_MHz": 21.3, "highest_NQR_line_MHz": 6.4}, "Zn": {"Vzz_1e21_V_per_m2": 1.07, "asymmetry": 0.0, "Vzz_axis": "along c", "isotope": "67Zn", "quadrupole_coupling_size_MHz": 3.17, "highest_NQR_line_MHz": 0.951}}}, "structure": {"cell": {"a": 3.513, "c": 17.545}, "sites": [["Y", "1a", 0, 0, 0], ["Y", "2g", 0, 0, 0.1989], ["Y", "2g", 0, 0, 0.3969], ["Pd", "2h", 0.5, 0.5, 0.0998], ["Pd", "2h", 0.5, 0.5, 0.2999], ["Zn", "1d", 0.5, 0.5, 0.5]], "relaxed_in": "r²SCAN", "starting_structure": "a calculated one from the Alexandria database"}, "ground_state": {"method": "r²SCAN", "program": "our DFT code", "energy_above_hull_meV_per_atom": 28, "magnetic_order": "none"}, "notes_on_the_results": {"notes": ["In 10²¹ V/m², Vzz comes out as +0.3 (asymmetry 0.00) at Y1, +0.33 (asymmetry 0.00) at Y2 and −0.04 (asymmetry 0.00) at Pd1. That isn't given as a value, since it changes much with the k-points.", "The gradient at Pd2 is what is left of large parts that cancel. In our repeats of gradients over 0.3 × 10²¹ V/m² that passed our other checks, our DFT code's and VASP's sizes differed by over a quarter at 3 of 36 sites of Pd and 12 of 55 of Pt.", "At Y3 and Pd2, a coarser mesh of k-points may change the gradient by up to a quarter, or by 0.04 × 10²¹ V/m² where it is small."]}, "run_times": {"this_property": ["Our DFT code, r²SCAN single point with electric field gradients, 2 runs (10 atoms): 11 s (900 k-points) and 16 s (1,944 k-points) on 16 vCPUs (AMD EPYC)."]}}